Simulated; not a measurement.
{"formula": "Sr3Cu2Sc2O5Se2", "space_group": "I4/mmm", "property": "lattice thermal conductivity", "of": {"temperature_K": 300}, "method": {"name": "harmonic phonons by finite displacements in r²SCAN", "program": "Our DFT code for the forces and phonopy 4.13 for the interpolation, with our own scripts for the force constants and sums", "known_error": "In our tests of r²SCAN, 11 of 136 crystals with a measured structure had an imaginary mode, and in 7 crystals whose lowest mode was at 20i to 73i cm⁻¹, VASP's lay within 9 cm⁻¹ of it."}, "notes": ["Wavevectors q are in the reciprocal axes of the conventional cell.", "The remaining notes are on the crystal's structure and ground state.", "r²SCAN binds monovalent Cu in oxides too weakly against divalent Cu and the metal, by about 0.1 eV for each Cu atom in our test against measurement. So it makes Cu₂O unstable against CuO and Cu, though the real one is stable.", "r²SCAN puts Cu's and Ag's filled d levels too high, so such a compound's gap is typically 0.8 to 1.5 eV too narrow, and can close."], "structure": {"cell": {"a": 4.1, "c": 26.681}, "sites": [["Sr", "2a", 0, 0, 0], ["Sr", "4e", 0, 0, 0.1399], ["Cu", "4d", 0, 0.5, 0.25], ["Sc", "4e", 0, 0, 0.4261], ["O", "2b", 0, 0, 0.5], ["O", "8g", 0, 0.5, 0.0834], ["Se", "4e", 0, 0, 0.3045]], "relaxed_in": "r²SCAN", "starting_structure": "a calculated one from the Open Quantum Materials Database"}, "values": {"conductivity_W_per_m_K": null}, "ground_state": {"method": "r²SCAN", "program": "our DFT code", "energy_above_hull_meV_per_atom": 9, "magnetic_order": "none"}, "notes_on_the_results": {"notes": ["No conductivity was calculated, since the Boltzmann equation needs every phonon to be real.", "There are imaginary modes at 1 of the 4 wavevectors that were calculated. The lowest calculated mode is 66i cm⁻¹ at q = (1/2, 1/2, 0). It has 84% of its kinetic energy on O and 12% on Sr. O moves furthest. So the crystal would distort at 0 K, unless zero-point motion prevents it. Heat can make such a structure stable, which harmonic phonons can't show."]}, "run_times": {"this_property": ["Our DFT code, r²SCAN single point (14 atoms, 200 k-points): 23 s on 4 vCPUs (AMD EPYC).", "Our DFT code, r²SCAN single point, 42 runs: from 18 s (14 atoms, 200 k-points) to 65 s (28 atoms, 100 k-points) on 16 vCPUs, summing to 30 min.", "Our DFT code, r²SCAN DFPT permittivity and Born charges with their ground state (14 atoms, 81 k-points, further k-points of its own for the field's response): 32 s on 16 vCPUs (AMD EPYC).", "phonopy, phonon spectrum and thermal properties from given force constants (14 atoms): 4 s on 4 vCPUs (AMD EPYC).", "phonopy, phonon density of states from given force constants (14 atoms): 3 s on 4 vCPUs (AMD EPYC).", "Together these used 8.1 vCPU-hours."]}}